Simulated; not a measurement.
{"formula": "NaLa2OsO6", "space_group": "P2_1/c", "property": "magnetic ground state among collinear orders", "method": {"name": "r²SCAN", "program": "dft", "known_error": "On insulators without a U in our tests, it told rightly whether a magnet has a net moment or is an antiferromagnet in 124 of 135, missed measured ordered moments by 0.4 μB on average, and gave an order to 9 of 22 that really have none. Its competing phases and elements may have used one too. Put on one zero, their energies agreed within 0.13 meV per atom in nine of ten, but about one magnetic run in fifty ended in another state."}, "notes": ["The moments are spins alone, and a site's is that within a sphere whose radius is about 0.4 of its atom's shortest bond. That holds only a third to three quarters of a 4d or 5d ion's spin.", "A label such as O1 counts that element's sites, in the structure's order.", "The values with spin–orbit coupling rest on a further run, with no atom moved and the spins started along c. All the others leave it out.", "With spin–orbit coupling a gap in r²SCAN is usually too narrow, so it needn't be nearer the real one than the gap without.", "The magnetic orders were compared without spin–orbit coupling, which is strong on Os, and can change which is lowest."], "caution": "Some of these results are doubtful; see the notes after them.", "structure": {"cell": {"a": 5.619, "b": 5.951, "c": 9.771, "beta": 124.52}, "sites": [["Na", "2a", 0, 0, 0], ["La", "4e", 0.2311, 0.0641, 0.7476], ["Os", "2d", 0.5, 0, 0.5], ["O", "4e", 0.1638, 0.176, 0.4511], ["O", "4e", 0.269, 0.7215, 0.4383], ["O", "4e", 0.3765, 0.0425, 0.269]], "relaxed_in": "r²SCAN", "starting_structure": "a measured one from the Crystallography Open Database"}, "values": {"magnetic_order": "antiferromagnetic", "kind_of_order_is_decided_in_this_method": true, "net_moment_μB_per_formula_unit": 0.0, "site_moments_μB": {"Os": [1.36, -1.36], "O1": [0.13, -0.13], "O2": [0.11, -0.11], "O3": [0.11, -0.11]}, "with_spin_orbit": {"sizes_of_spin_moments_μB": {"Os": 1.32}}, "without_it_on_the_same_k_points": {"sizes_of_spin_moments_μB": {"Os": 1.36}}, "list_of_orders": [{"order": "the ground state's order (spins opposed in all of the Os–Os pairs at 5.62 Å, half at 5.72 Å and all at 5.95 Å)", "energy_meV_per_magnetic_atom": -11.6}, {"order": "spins opposed in none of the Os–Os pairs at 5.62 Å, half at 5.72 Å and all at 5.95 Å", "energy_meV_per_magnetic_atom": -11.6}, {"order": "spins opposed in none of the Os–Os pairs at 5.62 Å, all at 5.72 Å and none at 5.95 Å", "energy_meV_per_magnetic_atom": -11.1}, {"order": "spins opposed in all of the Os–Os pairs at 5.62 Å, none at 5.72 Å and none at 5.95 Å", "energy_meV_per_magnetic_atom": -8.7}, {"order": "parallel spins", "energy_meV_per_magnetic_atom": 0}]}, "measured": ["Measurements find no magnetic order, by neutron scattering and μSR (with its spins frozen in short-range order; quoted by Kermarrec et al., arXiv:1410.0725, 2014)."], "ground_state": {"method": "r²SCAN", "program": "dft", "energy_above_hull_meV_per_atom": 0}, "notes_on_the_results": {"notes": ["By their coarse meshes of k-points, the list's energies can be several meV off.", "Spins are opposed in all of the Os–Os pairs at 5.62 Å and in half at 5.72 Å. The spins form alternating (1 1 −1) layers, 4.1 Å apart.", "This is the lowest state found from nine collinear starts. The list's distances and energies, per Os, are from rougher runs with fewer k-points, on the structure relaxed from parallel spins. With the full k-points, and relaxed only where that promised a gain, this state lies 11.6 meV per Os below parallel spins. Relaxing this order promised next to no gain, so its structure is the one to which the parallel start relaxed. The list leaves out further states, from −6.0 up.", "The ground state's band edges weren't searched for again with spin–orbit coupling, so its gap with that may be too wide.", "Without a U, the gap in r²SCAN of a compound with moments on an open d shell can be several times too narrow."]}}